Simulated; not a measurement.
{"formula": "Ba2Sr2BiSbO", "space_group": "I4mm", "property": "Mössbauer parameters", "of": {"nucleus": "121Sb"}, "method": {"name": "r²SCAN+rVV10", "program": "dft", "known_error": "In our tests its isomer shifts missed 16 measured ones by 0.5 mm/s on average, and its quadrupole couplings missed 83 measured ones of various elements, three of them Sb's, by 10% in the median."}, "notes": ["The parameters are for atoms at rest. Velocities are for the γ ray of 37.13 keV. The coupling is eQVzz, for the ground level's tabulated quadrupole moment Q of −543 mb (Stone, IAEA, INDC(NDS)-0833, 2021).", "The isomer shift is against InSb, from the density at the nucleus by a straight line that is fitted to the measured shifts of 16 sites. In our tests that line put InSb itself at +0.47 mm/s, and not at zero. How well it ranks similar crystals hasn't been tested.", "Spin–orbit coupling is left out, which can move the gradients at and beside Bi and Sb. In our tests it moved some heavy elements' by next to nothing, and Bi's in Bi₂Se₃ by over half.", "The remaining notes are on the crystal's structure and ground state.", "The ground state's two gaps alone don't show whether spin–orbit coupling has inverted the bands.", "Without spin–orbit coupling, the gap in r²SCAN+rVV10 of a compound of Pb, Bi or Po can be far wider than the real one, as it is in PbTe and Bi₂Te₃.", "With spin–orbit coupling a gap in r²SCAN+rVV10 is usually too narrow, unless the bands are inverted, so it needn't be nearer the real one than the gap without."], "structure": {"cell": {"a": 5.078, "c": 18.033}, "sites": [["Ba", "2a", 0, 0, 0], ["Ba", "2a", 0, 0, 0.3345], ["Sr", "4b", 0, 0.5, 0.1631], ["Bi", "2a", 0, 0, 0.798], ["Sb", "2a", 0, 0, 0.5322], ["O", "2a", 0, 0, 0.1591]], "relaxed_in": "r²SCAN+rVV10", "starting_structure": "a calculated one from the Open Quantum Materials Database"}, "values": {"sites": {"Sb": {"isomer_shift_mm_per_s": 1.5, "quadrupole_coupling_mm_per_s": 0.24, "Vzz_1e21_V_per_m2": -0.56, "asymmetry": 0, "Vzz_axis": "along c (towards a neighbouring Ba)"}}}, "ground_state": {"method": "r²SCAN+rVV10", "program": "dft", "energy_above_hull_meV_per_atom": 0, "magnetic_order": "none"}, "notes_on_the_results": {"notes": ["By Löwdin's projections, Sb's valence shell holds 1.48 s and 4.02 p electrons, of which the p orbital along the axis of Vzz holds 1.35 electrons, and the two across it 1.33 each on average. These counts move charge from anions to cations, so they compare only between sites with like neighbours, and to about 0.03 electron. In our tests an imbalance of under 0.2 electron followed the gradient poorly. In a few test crystals an s electron was worth about −19 mm/s of shift, and a p electron +1."]}, "run_times": {"this_property": ["r²SCAN+rVV10 single point with electric field gradients (7 atoms, 243 k-points): 22 s on 4 vCPUs (AMD EPYC).", "r²SCAN+rVV10 single point (7 atoms, 243 k-points): 19 s on 4 vCPUs (AMD EPYC).", "Together these used 2.7 vCPU-minutes."]}}